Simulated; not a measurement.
{"formula": "NiP2TeO9", "space_group": "Pnma", "property": "relaxed structure and formation energy", "method": {"name": "r²SCAN+U (U = 2.4 eV on Ni)", "program": "dft", "known_error": "On oxides and halides with a U in our tests, it missed measured formation enthalpies by 0.03 eV per atom and volumes by 1% on average. Its competing phases and elements may have used any of our builds. Put on one zero, their energies agreed within 0.13 meV per atom in nine of ten, but about one magnetic run in fifty ended in another state."}, "notes": ["The values with spin–orbit coupling rest on a further run, with no atom moved and the spins started along c. All the others leave it out.", "The hull is built from a list of measured and predicted phases of these elements, in the same method. Most of those were relaxed by a learned potential and then loosely by DFT, which in a few left the potential's cell as it was.", "The energies of the metals with a U, and of O₂, F₂ and Cl₂, each have a shift that is fitted to measured formation enthalpies.", "A label such as P1 counts that element's sites, in the structure's order.", "In our tests on oxides of divalent Mn or Ni, the gap in r²SCAN with a U was mostly too narrow, by up to 1.8 eV.", "r²SCAN+U can choose the wrong magnetic order, or give one to a crystal that really has none."], "structure": {"cell": {"a": 13.841, "b": 6.32, "c": 7.873}, "sites": [["Ni", "4a", 0, 0, 0], ["P", "4c", 0.0544, 0.25, 0.3419], ["P", "4c", 0.1925, 0.25, 0.9244], ["Te", "4c", 0.3797, 0.25, 0.8438], ["O", "4c", 0, 0.25, 0.1774], ["O", "4c", 0.2519, 0.25, 0.7446], ["O", "4c", 0.2931, 0.25, 0.0352], ["O", "4c", 0.4608, 0.25, 0.6615], ["O", "4c", 0.4894, 0.25, -0.0008], ["O", "8d", 0.1239, 0.0593, 0.3591], ["O", "8d", 0.1389, 0.048, 0.9497]], "relaxed_in": "r²SCAN+U (U = 2.4 eV on Ni)", "before_relaxation": {"source": "a calculated one from the Materials Project", "space_group": "Pnma", "cell": {"a": 14.049, "b": 6.391, "c": 7.846}, "sites": [["Ni", "4a", 0, 0, 0], ["P", "4c", 0.0585, 0.25, 0.3451], ["P", "4c", 0.1837, 0.25, 0.8883], ["Te", "4c", 0.3742, 0.25, 0.848], ["O", "4c", 0.0178, 0.25, 0.167], ["O", "4c", 0.2532, 0.25, 0.7213], ["O", "4c", 0.277, 0.25, 0.0232], ["O", "4c", 0.4512, 0.25, 0.6588], ["O", "4c", 0.4808, 0.25, 0.0153], ["O", "8d", 0.1266, 0.0605, 0.3745], ["O", "8d", 0.1302, 0.0479, 0.9027]]}}, "values": {"formation_energy_eV_per_atom": -1.789, "energy_above_hull_meV_per_atom": 67, "band_gap_eV": 2.17, "gap_is_direct": false, "least_direct_gap_eV": 2.19, "density_g_per_cm3": 3.78, "volume_Å3_per_atom": 13.24, "magnetic_order": "antiferromagnetic", "kind_of_order_is_decided_in_this_method": true, "net_moment_μB_per_formula_unit": 0.0, "formation_energy_with_spin_orbit_eV_per_atom": -1.784, "band_gap_with_spin_orbit_eV": 2.17, "dimensions_of_bonding": 3, "is_polar": false, "nearest_neighbours_Å": {"P–O": 1.49, "Te–O": 1.82, "Ni–O": 1.99}, "neighbours": {"Ni": "6 O (2 at 1.99, 2 at 2.10 and 2 at 2.11 Å) [NiO₆ octahedron, angles 81 to 99°]", "P1": "4 O (1 at 1.50, 1 at 1.54 and 2 at 1.55 Å)", "P2": "4 O (2 at 1.49 and 2 at 1.64 Å)", "Te": "6 O at 1.82 to 1.96 Å [TeO₆ octahedron, angles 75 to 104°]", "O1": "1 P at 1.50 Å and 2 Ni at 2.11 Å", "O2, O3, O5 and O6": "1 P at 1.54 to 1.64 Å and 1 Te at 1.93 to 1.96 Å (P–O–Te 96 to 165°)", "O4": "1 Te at 1.82 Å and 2 Ni at 2.10 Å", "O7": "1 P at 1.49 Å and 1 Ni at 1.99 Å (P–O–Ni 130°)"}, "shortest_distances_of_other_pairs_Å": {"Ni–Ni": 3.16}, "lowest_mixture_of_other_formulas": [{"formula": "NiP2O6", "space_group": "C2/c", "share_of_atoms": 0.692, "formation_energy_eV_per_atom": -2.218, "structure_is_from": "our own calculations"}, {"formula": "TeO3", "space_group": "R-3c", "share_of_atoms": 0.308, "formation_energy_eV_per_atom": -1.043, "structure_is_from": "the Materials Project"}], "energy_above_that_mixture_meV_per_atom": 67}, "notes_on_the_results": {"notes": ["DFT reaches this structure both by itself and after a learned potential has taken the relaxation's first steps. No distortion of lower symmetry was looked for, except any that an order of spins or orbitals brings, so the crystal may be unstable against one.", "Through its 6 O, Ni shares edges with 2 Ni, and corners with 4 P and 2 Te. Through its 4 O, P1 shares corners with 2 Ni and 3 Te. Through its 4 O, P2 shares an edge with 1 Te, and corners with 2 Ni. Through its 6 O, Te shares an edge with 1 P, and corners with 2 Ni and 3 P.", "The formation energy is relative to Ni's fitted energy, black P (measured enthalpies usually start from red P or else from white P, which lies higher), trigonal Te and O₂'s fitted energy.", "No other structure of this formula was found to lie lower.", "Occupations of the d shells' natural orbitals, out of 1 for each spin, with U = 2.4 eV on Ni: Ni, majority 1.00 × 3, 0.99 × 2 and minority 1.00 × 2, 0.99, 0.14, 0.10.", "The band gap is indirect, from the zone-boundary point k = (0.5, 0, 0.5) to Γ. The least direct gap lies at Γ. Here k is in the reciprocal axes of the conventional cell."]}, "run_times": {"relaxation_and_ground_state": ["The learned potential PET-OMat, first guess at the structure, which DFT may not use (52 atoms): 15 s on 4 vCPUs (AMD EPYC).", "r²SCAN+U single point, 20 runs (spin-polarised): from 10 s (52 atoms, 24 k-points, light settings) to 98 s (52 atoms, 60 k-points) on 16 vCPUs, summing to 11 min.", "r²SCAN+U single point (52 atoms, 18 k-points, light settings): 19 s on 4 vCPUs (Intel Xeon).", "r²SCAN+U relaxation, 2 runs (52 atoms, spin-polarised): 50 s (12 k-points, 8 steps) and 56 s (18 k-points, 9 steps) on 16 vCPUs (Intel Xeon).", "r²SCAN+U single point with band energies, 3 runs (52 atoms, spin-polarised): from 25 s (12 k-points, bands at 13 k-points) to 1.9 min (60 k-points, bands at 47 k-points) on 16 vCPUs (Intel Xeon), summing to 3.4 min.", "r²SCAN+U+SOC single point with band energies (52 atoms, 12 k-points, bands at 13 k-points): 49 s on 16 vCPUs (AMD EPYC).", "Together these used 4.5 vCPU-hours."]}}